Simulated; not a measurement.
{"formula": "Bi4V2O11", "space_group": "P-1", "property": "point defect", "of": {"defect": "interstitial O"}, "method": {"name": "r²SCAN supercell at one k-point, searched from several starting structures in PBEsol, corrected for its size, and set against HSE06's band edges", "program": "VASP 6.6.1, with our DFT code for the band edges and the permittivity, and pydefect 0.10.1 for the correction"}, "notes": ["Charges from +4 to −2 were calculated, in a supercell of 68 atoms whose images lie 10.1 Å apart. There, at one mean-value k-point, away from Γ, VASP relaxed 26 defect structures with PBEsol, and then, with r²SCAN, the best at each charge that the defect held. A relaxation stops, often at its first step in the second functional, once it is predicted to gain under 4 meV more in the first or 8 meV in the second, and that gain is counted. One that runs out of steps may have up to 50 meV left. The size correction (after Kumagai and Oba) uses a static permittivity of 26 to 53 by axis.", "Each charge's spin was chosen at a k-point that splits degenerate levels, and in PBEsol unless another came close there, so a higher one may be the true one. Only its likeliest places were calculated, so a lower one may have been missed. Only the nearest neighbours are listed, so longer bonds may be left out. In such a compound of Bi and V, HSE06's gap may be too wide as well as too narrow, and the levels' depths err with it. The edges' error also passes into the formation energies of charged states, and of those with a shallow or localised carrier."], "caution": "Some of these results are doubtful; see the notes after them.", "values": {"host_band_gap_eV": 3.3, "stable_charges": [2, 1, -2], "further_charges_may_be_stable": true, "transition_levels": [{"charges": "+2/+1", "above_valence_band_eV": 0.95, "below_conduction_band_eV": 2.35}, {"charges": "+1/-2", "above_valence_band_eV": 0.97, "below_conduction_band_eV": 2.33}], "formation_energy_with_fermi_level_at_valence_band_top_eV": {"+2": 0.32, "+1": 1.27, "0": 2.26, "-2": 4.18}, "formation_energy_with_fermi_level_in_mid_gap_eV": 0.88, "growth_for_these_energies": {"favours_the_defect": "most", "chemical_potentials_from_elements_at_0_K_eV": {"O": -1.1}, "in_equilibrium_with": ["O₂ gas at 1000 K and 1 bar"]}, "opposite_growth": {"chemical_potentials_from_elements_at_0_K_eV": {"O": -1.7}, "in_equilibrium_with": ["solid BiVO₄ from the Materials Project", "solid Bi₂₄V₂O₄₁ from the Materials Project", "solid Bi₆V₃O₁₆ from the Materials Project"], "adds_to_formation_energy_eV": 0.6}, "unpaired_electrons": {"+2": 0, "+1": 1, "-2": 0}, "capture_of_a_carrier": {"charge_before": 1, "captures": "electron", "zero_phonon_line_eV": 2.31, "relaxation_energy_eV": 0.61, "mean_phonon_energy_meV": 75, "huang_rhys_factor": null, "classical_barrier_to_nonradiative_capture_eV": 1.17, "emission_peak_if_radiative_eV": 1.7, "emission_width_at_300_K_eV": 0.53}}, "structure": {"cell": {"a": 5.675, "b": 5.665, "c": 8.167, "alpha": 72.41, "beta": 86.84, "gamma": 85.68}, "sites": [["Bi", "2i", 0.2508, 0.4685, 0.6642], ["Bi", "2i", 0.2617, 0.085, 0.346], ["V", "2i", 0.2283, 0.7528, 0.0264], ["O", "1a", 0, 0, 0], ["O", "2i", 0.0168, 0.7629, 0.4939], ["O", "2i", 0.1142, 0.4876, 0.1516], ["O", "2i", 0.3386, 0.7291, 0.8324], ["O", "2i", 0.4376, 0.8053, 0.1438], ["O", "2i", 0.4877, 0.2574, 0.4879]], "relaxed_in": "r²SCAN", "starting_structure": "a calculated one from the Alexandria database"}, "ground_state": {"method": "r²SCAN", "program": "our DFT code", "energy_above_hull_meV_per_atom": 11, "magnetic_order": "none"}, "notes_on_the_results": {"notes": ["Aligned by the mean electrostatic potential, HSE06's valence-band top lies 0.46 eV below r²SCAN's, and its conduction-band bottom 0.39 eV above r²SCAN's, whose gap is 2.45 eV with the supercell's settings. These values leave out spin–orbit coupling, which narrows the ground state's gap by 0.08 eV. Unless it is said below, a deep level stays put while those edges move, so its depth changes by that edge's shift.", "The level (+1/−2) takes more than one electron at once (negative U), and there the charge 0 lies 0.02 eV higher and −1 lies 0.13 eV higher with its hole self-trapped (and its self-interaction taken out).", "At a charge of −2, it has 2 V at 1.96 to 2.04 Å and 1 O at 2.34 Å, and one O atom has moved 1.2 Å away from it. At a charge of +1, with one unpaired electron and 51% of the atoms' spin on two O, it has 1 O at 1.39 Å. At a charge of +2, it has 1 O at 1.44 Å. At a charge of +4, it has 1 O at 1.42 Å.", "From its element at 0 K, whatever else that would form, it costs 1.10 eV less.", "At a charge of +1 the defect can capture an electron from the conduction-band bottom, which frees 2.31 eV. The atoms then move, by 3.1 amu^½ Å in mass-weighted distance, and give 0.61 eV to phonons, so the emission peaks at 1.70 eV. Of that relaxation, 0.26 eV is the correction for the cell's size, mostly for the ions' polarisation beyond it. The motion and its forces are only those within the cell. By the forces that set off that motion, the phonons' mean energy is 75 meV, and so the Huang–Rhys factor is 8.2. That makes the band 0.50 eV wide at half its height in the cold, and 0.53 eV at 300 K. The two states' parabolas cross 1.2 eV up, which is the classical barrier to capture without light. Any error in HSE06's gap passes into these energies. This capture is at the level (+1/0), 0.99 eV above the valence-band top and 2.31 eV below the conduction-band bottom. That isn't among the levels above, since the state at a charge of 0 misses being stable by 0.02 eV where it comes nearest. In that state, it has 1 O at 1.48 Å. Stiff modes rule the phonons' mean energy, and far softer ones the atoms' motion, so that Huang–Rhys factor can't be trusted. The electron is taken from its band's edge, though by this method it first traps itself in this crystal, by 0.38 eV, which would lower the zero-phonon line by as much. In our tests in GaN, this method's emission peaks were 0.15 to 0.9 eV too low.", "The spin isn't settled, since with two unpaired electrons the charge of +4 lies only about 0.02 eV higher than with none.", "At a charge of +4, but for the move of the valence-band top to HSE06's, holes are bound hardly more deeply than in the perfect crystal, if at all, and may lie on the host. So that charge isn't counted. Whether a charge more positive than +2 is stable isn't known, since that turns on an energy that this method can't give.", "These numbers aren't settled, and are only for information. With the Fermi level at the valence-band top, the formation energy came out at −1.22 eV at a charge of +4 and −0.45 eV at +3. Counted from the valence-band top, the runs put the level (+4/+2) at 0.77 eV.", "With the Fermi level at the valence-band top, the formation energy is 3.34 eV at a charge of −1. By these runs that charge is never stable.", "O₂ is taken as no richer than at 1000 K and 1 bar, and all else is at 0 K. With the Fermi level less than 1.21 eV below the conduction-band bottom its energy is below zero, so it would form until it had pushed the Fermi level back.", "The remaining notes are on the crystal's structure and ground state.", "Such an estimate is often off by about 10 meV per atom. The estimate rests on a structure that a learned potential relaxed, and DFT didn't.", "Another structure of this formula, one from the Materials Project in space group P2_1/c, lies 5 meV per atom below the crystal.", "Without spin–orbit coupling, a wide gap in r²SCAN of an oxide of Bi is typically within about 10% of the measured edge of absorption."], "on_the_method": {"known_error": "This sort of defect wasn't checked systematically, but donors' levels deeper than 0.1 eV were 0.4 eV from measured ones on average, and anion vacancies' 0.6 eV; formation energies were 0.5 eV off for Schottky and Frenkel pairs, nearly all in halides, and a like calculation of neutral oxygen vacancies was 0.8 eV off."}}, "run_times": {"this_property": ["Our DFT code, r²SCAN single point (17 atoms, 48 k-points): 12 s on 4 vCPUs (AMD EPYC).", "Our DFT code, HSE06 single point with band energies (17 atoms, 48 k-points, bands at 2 k-points): 2.3 min on 16 vCPUs (AMD EPYC).", "Our DFT code, r²SCAN single point with band energies (17 atoms, 80 k-points, bands at 4 k-points): 10 s on 16 vCPUs (AMD EPYC).", "Our DFT code, r²SCAN DFPT Γ-point phonons, permittivity and Born charges with their ground state (17 atoms, 72 k-points, further k-points of its own for the field's response): 67 s on 16 vCPUs (AMD EPYC).", "Our DFT code, r²SCAN DFPT Γ-point phonons with their ground state (17 atoms, 280 k-points): 4.5 min on 16 vCPUs (AMD EPYC).", "pydefect, finite-size charge corrections, 39 runs: 2 to 5 s each on 4 vCPUs (AMD EPYC), summing to 1.8 min.", "Its runs, timed or not, include those on the perfect crystal, and any on an element, but not those behind its hull of competing phases."]}}